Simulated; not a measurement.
{"molecule": "SiF4(PMe3)", "what": "The cross section and rate for the ionisation of tetrafluoro(trimethylphosphine)silicon by electrons, with its polarisability, in the gas", "formula": "C3H9F4PSi", "ligands": {"PMe3": "trimethylphosphine"}, "about": "Each species is calculated as one molecule in vacuum, in its lowest form found. Molecules are chosen to fill series, and some have never been made.", "series": ["The ions of MF4(PMe3), in the gas", "The ions of SiF4L (L neutral), in the gas"], "method": {"structure": "The lowest form found of the neutral, a singlet, from starts that the learned potential OrbMol-v2 proposed. It was relaxed in ωB97X-D3(BJ), in PySCF.", "cross_section": "The binary-encounter-Bethe (BEB) model of Kim and Rudd (Phys. Rev. A 50, 3954), a formula with no fitted constant, on the binding and kinetic energies of Hartree–Fock orbitals from PySCF 2.15.1. Those are in def2-TZVP. The level with the largest share (96%) of the orbital that ωB97X-D3(BJ)'s ion lacks is moved to ωB97M-V's vertical ionisation energy, as is any that lies above that, and the others keep Hartree–Fock's energies, which are often too deep. The rates depend strongly on those levels, so they're rougher than the peak. It's the total over all the ions that a collision gives, but leaves out excitation followed by autoionisation. Orbitals of like energies are listed together. Atoms beyond Ne have that basis uncontracted, and SBKJC core potentials, after Huo and Kim (Chem. Phys. Lett. 319, 576). Ionisation from those cores is left out.", "on_G₀W₀'s_levels": "The same sum, on ωB97X-D3(BJ)'s orbitals in that basis, with their binding energies from PySCF's G₀W₀ (density-fitted, by analytic continuation), and with no level moved. Each estimates a band of the photoelectron spectrum, without spin–orbit coupling, though beyond about 20 eV a real band often breaks up into satellites. Levels that DFT puts deeper than 40 eV only keep DFT's energies, and are marked so. A level's make-up is Löwdin's, in the free atoms' orbitals.", "dipole_and_polarisability": "ωB97M-V without its VV10 term, in PySCF, with all electrons in x2c-TZVPPall and diffuse functions. The polarisability is the electronic part alone, from the dipole in small static fields."}, "checks_against_measurements": ["On 13 measured peak cross sections of main-group molecules (etchants, CO2 and halides of Si, Ga, Ge and Sn), BEB on Hartree–Fock's levels is off by a mean of 1.54 Å² (20.6%), and it misses the limits that were set beforehand (20% in values, 50% in their differences, and 85% of those with the right sign). Its mean signed error is -9.8%, and its largest is 3.71 Å². Its differences between related molecules are 38% off, and 10 of the 11 that are clearly not zero have the right sign. On those 13, BEB on G₀W₀'s levels is off by 22.7%, and misses the limits too. On 7 more (alcohols, oxides of nitrogen and C2H2), which are too few to judge, the two are off by 12.5% and 20.6%, or 16.1% and 19.5% with a rough value for SiMe4.", "The rates, and the cross sections away from the peak, aren't checked.", "On 240 measured photoelectron bands up to 20 eV, of 50 small closed-shell molecules with no metal (matched in order), G₀W₀ is off by a mean of 0.24 eV (1.6%) and at most 1.0 eV, which passes the limit of 3% that was set beforehand. On 58 measured first bands of closed shells, many with heavy atoms, G₀W₀ is off by a mean of 0.15 eV (1.3%) and at most 0.5 eV, which passes the limit of 3% that was set beforehand. Radicals' aren't checked.", "On 16 measured polarisabilities (of hydrides, halides, three metallocenes and OsO4), ωB97M-V is off by a mean of 0.31 Å³ (3.6%), which passes the limit of 6% that was set beforehand, as do its trends. It had no case like this one, so this counts as unchecked."], "vertical_ionisation_energy_eV": {"ωB97M-V": 9.96, "PBE0-D3(BJ)": 9.77, "r²SCAN-D4": 9.56, "B2GP-PLYP-D3(BJ)": 9.96}, "Hartree–Fock_orbitals_[binding_eV,kinetic_eV,electrons]": [[11.0, 36.2, 2, "moved to the ionisation energy"], [13.8, 29.5, 4], [15.5, 28.1, 2], [16.0, 67.5, 4], [16.1, 46.7, 4], [16.7, 64.1, 2], [16.8, 29.2, 4], [17.0, 85.7, 2], [17.3, 50.7, 2], [17.9, 80.7, 4], [18.2, 75.9, 4], [19.0, 59.4, 2], [19.5, 75.1, 4], [20.7, 42.7, 2], [22.0, 53.5, 2], [26.5, 33.6, 4], [29.1, 24.6, 2], [41.7, 105.3, 2], [43.0, 101.6, 6], [306.3, 435.9, 6], [714.7, 1013.3, 8]], "BEB_cross_section_Å²": {"10 eV": 0.00501, "12 eV": 0.258, "15 eV": 0.769, "20 eV": 3.18, "30 eV": 8.63, "50 eV": 14.1, "70 eV": 16.0, "100 eV": 16.4, "200 eV": 14.0, "500 eV": 8.73, "1000 eV": 5.42}, "its_peak": {"eV": 92, "Å²": 16.4}, "BEB_rate_coefficient_for_Maxwellian_electrons_m³_per_s": {"kT = 2 eV": {"value": 1.5e-16, "with_the_methods'_highest_and_lowest_ionisation_energies": [1.5e-16, 1.8e-16]}, "kT = 3 eV": {"value": 1.5e-15, "with_the_methods'_highest_and_lowest_ionisation_energies": [1.5e-15, 1.6e-15]}, "kT = 5 eV": {"value": 1.2e-14, "with_the_methods'_highest_and_lowest_ionisation_energies": [1.2e-14, 1.3e-14]}, "kT = 10 eV": {"value": 8.3e-14, "with_the_methods'_highest_and_lowest_ionisation_energies": [8.3e-14, 8.5e-14]}}, "on_G₀W₀'s_levels": {"G₀W₀_levels_[binding_eV,kinetic_eV,electrons,make-up]": [[10.3, 43.1, 2, "43% P 3p, 22% F 2p"], [13.0, 36.2, 4, "56% C 2p"], [13.8, 84.4, 4, "90% F 2p"], [14.8, 34.0, 2, "53% C 2p, 35% H 1s"], [14.8, 83.0, 4, "90% F 2p"], [15.1, 48.9, 4, "38% F 2p, 35% C 2p"], [15.6, 52.8, 4, "49% F 2p, 31% C 2p"], [15.6, 77.6, 4, "91% F 2p"], [16.1, 32.8, 4, "48% C 2p, 23% H 1s"], [16.1, 50.4, 2, "43% F 2p, 32% C 2p"], [17.0, 43.6, 2, "37% F 2p, 28% C 2p"], [17.4, 75.4, 4, "88% F 2p"], [18.9, 55.3, 2, "53% F 2p"], [19.6, 36.1, 2, "23% F 2p"], [23.5, 34.5, 4, "52% C 2s, 35% H 1s"], [25.4, 24.2, 2, "40% C 2s, 25% P 3s"], [35.8, 106.3, 2, "90% F 2s"], [36.6, 104.7, 4, "87% F 2s"], [37.3, 95.2, 2, "82% F 2s"], [280.3, 435.5, 6, "99% C 1s", "DFT's"], [673.0, 1012.8, 8, "100% F 1s", "DFT's"]], "BEB_cross_section_Å²": {"12 eV": 0.182, "15 eV": 0.843, "20 eV": 4.32, "30 eV": 10.6, "50 eV": 16.5, "70 eV": 18.5, "100 eV": 18.8, "200 eV": 15.9, "500 eV": 9.82, "1000 eV": 6.08}, "its_peak": {"eV": 90, "Å²": 18.8}, "BEB_rate_coefficient_for_Maxwellian_electrons_m³_per_s": {"kT = 2 eV": 1.6e-16, "kT = 3 eV": 1.8e-15, "kT = 5 eV": 1.5e-14, "kT = 10 eV": 1e-13}, "agreement": "Its first level, at 10.26 eV, is 3% above ωB97M-V's vertical ionisation energy. Its peak is 15% above that on Hartree–Fock's levels, and its rate at kT = 3 eV is 20% above theirs."}, "in_ωB97M-V": {"dipole_moment_D": 7.07, "mean_polarisability_Å³": 12.9}, "atoms_in_ωB97X-D3(BJ)_Å": "Si 0.000 0.000 0.000; F 1.029 -1.121 0.549; F -1.092 -0.412 -1.119; F -1.011 -0.077 1.254; F 0.375 1.562 0.183; C 0.996 1.288 -3.152; P 1.516 0.109 -1.880; C 3.194 0.607 -1.416; C 1.704 -1.474 -2.740; H 0.002 0.999 -3.520; H 0.920 2.288 -2.701; H 1.706 1.318 -3.992; H 3.589 -0.111 -0.684; H 3.861 0.648 -2.290; H 3.151 1.597 -0.940; H 2.079 -2.224 -2.028; H 0.719 -1.803 -3.101; H 2.399 -1.394 -3.589", "run_times": ["ωB97X-D3(BJ) relaxations of a neutral species, with its vibrations, and its single points in four functionals and with spin–orbit coupling, and its ions at that structure, its Hartree–Fock orbitals and its dipole in small fields, in PySCF (18 atoms): 1,538 s on 8 vCPUs (Intel Xeon).", "ωB97X-D3(BJ) single points of a neutral and its cation, with the neutral's Hartree–Fock orbitals and G0W0 levels, in PySCF (18 atoms): 277 s on 8 vCPUs (AMD EPYC)."]}